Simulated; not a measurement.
{"formula": "Sr2Mg3H10", "space_group": "C2/m", "property": "phonon spectrum", "method": {"name": "harmonic phonons by finite displacements in r²SCAN", "program": "Our DFT code for the forces and phonopy 4.13 for the interpolation, with our own scripts for the force constants and sums", "known_error": "In our tests of r²SCAN, 11 of 136 crystals with a measured structure had an imaginary mode, and in 7 crystals whose lowest mode was at 20i to 73i cm⁻¹, VASP's lay within 9 cm⁻¹ of it."}, "notes": ["The force constants are from frozen waves at 6 distinct wavevectors, on a superlattice that is at least 11 Å across.", "The LO–TO splitting is from Born charges and ε∞ found by perturbation theory in our DFT code with r²SCAN.", "The zone's boundary is listed only where a wave doubles the cell.", "The dispersion's lines are in the reciprocal axes of the conventional cell, and run from Γ up to the wave that doubles the primitive cell. A point with * is interpolated, which is least sure for the lowest branches, and can make a real mode imaginary. At ζ = 0 the longitudinal modes have their shift for that direction.", "A negative frequency is an imaginary one.", "Wavevectors q are in the reciprocal axes of the conventional cell.", "The remaining notes are on the crystal's structure and ground state.", "The gap in r²SCAN is typically 20 to 30% too narrow, by our tests."], "caution": "Some of these results are doubtful; see the notes after them.", "structure": {"cell": {"a": 17.508, "b": 5.68, "c": 7.419, "beta": 111.31}, "sites": [["Sr", "4i", 0.1161, 0, 0.7211], ["Sr", "4i", 0.2196, 0, 0.3145], ["Mg", "4g", 0, 0.2428, 0], ["Mg", "4i", 0.3251, 0, 0.9805], ["Mg", "4i", 0.4247, 0, 0.5515], ["H", "4e", 0.25, 0.25, 0], ["H", "4h", 0, 0.2695, 0.5], ["H", "4i", 0.0157, 0, 0.1886], ["H", "4i", 0.262, 0, 0.7124], ["H", "4i", 0.3645, 0, 0.2574], ["H", "4i", 0.4791, 0, 0.8224], ["H", "8j", 0.1134, 0.2291, 0.0277], ["H", "8j", 0.1534, 0.2561, 0.4825]], "relaxed_in": "r²SCAN", "starting_structure": "a calculated one from the Materials Project"}, "values": {"has_imaginary_modes": true, "most_imaginary_frequency_cm-1": -160, "most_imaginary_at": "q = (1, 0, 0)", "highest_frequency_cm-1": 1525, "optical_frequencies_at_gamma_cm-1": [-128, 69, 78, 87, 87, 93, 93, 95, 115, 132, 133, 134, 147, 152, 156, 173, 208, 213, 224, 225, 244, 251, 252, 260, 267, 271, 296, 333, 403, 417, 470, 489, 538, 542, 548, 587, 609, 620, 654, 662, 675, 680, 684, 690, 720, 725, 739, 744, 781, 820, 825, 830, 830, 853, 862, 878, 883, 884, 920, 960, 1009, 1010, 1014, 1017, 1024, 1055, 1100, 1117, 1126, 1144, 1173, 1188, 1203, 1211, 1238, 1251, 1279, 1286, 1293, 1325, 1344, 1369, 1390, 1406, 1445, 1477, 1525], "frequencies_at_zone_boundary_cm-1": {"q = (1, 0, 0)": [-160, 41, 59, 61, 67, 80, 85, 89, 92, 102, 104, 114, 123, 131, 132, 144, 164, 172, 183, 199, 206, 215, 230, 238, 249, 254, 264, 268, 276, 288, 340, 409, 429, 487, 521, 524, 570, 585, 590, 603, 640, 645, 665, 667, 672, 703, 705, 737, 737, 748, 760, 810, 823, 824, 847, 862, 865, 866, 871, 886, 910, 942, 943, 998, 1008, 1019, 1023, 1029, 1060, 1117, 1118, 1139, 1146, 1187, 1196, 1205, 1221, 1221, 1238, 1255, 1281, 1326, 1364, 1375, 1382, 1388, 1389, 1442, 1482, 1525], "q = (0, 0, 1/2)": [-88, 51, 59, 60, 65, 81, 85, 85, 96, 103, 105, 105, 128, 132, 134, 160, 165, 174, 185, 195, 207, 225, 232, 249, 251, 255, 265, 266, 268, 295, 330, 417, 429, 473, 507, 510, 524, 558, 602, 610, 642, 648, 648, 662, 669, 681, 697, 740, 744, 783, 791, 812, 825, 842, 844, 849, 849, 862, 877, 890, 906, 946, 962, 1007, 1010, 1023, 1025, 1035, 1056, 1080, 1115, 1144, 1167, 1177, 1177, 1194, 1225, 1228, 1272, 1279, 1288, 1303, 1323, 1344, 1390, 1406, 1417, 1437, 1479, 1525], "q = (1, 0, 1/2)": [-57, 25, 48, 59, 72, 74, 87, 87, 88, 92, 112, 118, 123, 132, 155, 158, 168, 179, 186, 193, 199, 217, 239, 240, 241, 247, 274, 287, 288, 298, 340, 348, 420, 490, 498, 516, 525, 561, 601, 628, 633, 642, 651, 662, 680, 682, 718, 723, 750, 767, 774, 800, 835, 838, 844, 854, 862, 868, 869, 882, 911, 933, 970, 1010, 1013, 1022, 1024, 1038, 1059, 1097, 1117, 1136, 1156, 1174, 1200, 1201, 1217, 1229, 1233, 1251, 1290, 1314, 1329, 1382, 1388, 1393, 1424, 1432, 1477, 1524], "q = (1/2, 1/2, 1/2)": [63, 68, 74, 77, 86, 91, 92, 94, 97, 109, 129, 129, 150, 157, 172, 179, 180, 185, 196, 213, 220, 227, 236, 238, 260, 268, 269, 290, 301, 328, 348, 348, 482, 505, 519, 520, 535, 554, 576, 577, 612, 640, 670, 674, 689, 706, 718, 728, 735, 743, 750, 755, 800, 816, 851, 855, 866, 867, 895, 903, 920, 945, 955, 1003, 1007, 1044, 1062, 1074, 1096, 1117, 1128, 1136, 1155, 1161, 1172, 1197, 1202, 1208, 1272, 1274, 1286, 1296, 1310, 1371, 1379, 1400, 1417, 1455, 1460, 1517], "q = (1/2, 1/2, 0)": [73, 77, 79, 84, 90, 91, 95, 96, 97, 109, 111, 113, 135, 163, 171, 174, 176, 195, 196, 213, 219, 220, 237, 251, 258, 271, 273, 287, 304, 327, 332, 336, 468, 502, 525, 544, 550, 557, 592, 613, 623, 635, 640, 671, 697, 702, 719, 724, 732, 743, 768, 783, 786, 797, 834, 836, 874, 885, 903, 912, 928, 953, 954, 977, 1017, 1021, 1059, 1069, 1099, 1127, 1130, 1131, 1158, 1164, 1172, 1193, 1204, 1214, 1270, 1282, 1288, 1314, 1315, 1357, 1376, 1386, 1415, 1457, 1458, 1522]}, "dispersion_cm-1": {"(ζ, 0, 0)": {"ζ = 0": [-128, 0, 0, 0, 69, 78, 87, 89, 93, 93, 95, 115, 132, 134, 142, 150, 152, 165, 173, 209, 213, 224, 225, 244, 251, 253, 260, 267, 271, 296, 333, 407, 417, 470, 489, 542, 548, 550, 597, 609, 654, 662, 675, 680, 684, 690, 720, 725, 739, 744, 775, 820, 825, 830, 830, 853, 859, 876, 878, 884, 907, 921, 960, 1010, 1010, 1014, 1024, 1025, 1055, 1116, 1117, 1142, 1143, 1173, 1188, 1203, 1211, 1238, 1251, 1279, 1286, 1323, 1344, 1367, 1369, 1390, 1406, 1445, 1481, 1525], "ζ = 1/2*": [-145, 34, 35, 55, 60, 81, 82, 88, 94, 97, 103, 110, 129, 131, 139, 144, 157, 166, 180, 203, 216, 225, 227, 236, 245, 253, 267, 267, 273, 292, 336, 409, 422, 478, 503, 531, 561, 567, 593, 607, 649, 658, 662, 674, 677, 701, 712, 730, 739, 746, 768, 816, 821, 824, 844, 854, 861, 874, 875, 885, 909, 928, 955, 1002, 1009, 1018, 1024, 1027, 1058, 1116, 1119, 1140, 1145, 1182, 1188, 1204, 1211, 1236, 1253, 1257, 1283, 1324, 1361, 1366, 1372, 1390, 1401, 1444, 1482, 1525], "ζ = 1": [-160, 41, 59, 61, 67, 80, 85, 89, 92, 102, 104, 114, 123, 131, 132, 144, 164, 172, 183, 199, 206, 215, 230, 238, 249, 254, 264, 268, 276, 288, 340, 409, 429, 487, 521, 524, 570, 585, 590, 603, 640, 645, 665, 667, 672, 703, 705, 737, 737, 748, 760, 810, 823, 824, 847, 862, 865, 866, 871, 886, 910, 942, 943, 998, 1008, 1019, 1023, 1029, 1060, 1117, 1118, 1139, 1146, 1187, 1196, 1205, 1221, 1221, 1238, 1255, 1281, 1326, 1364, 1375, 1382, 1388, 1389, 1442, 1482, 1525]}, "(0, ζ, 0)": {"ζ = 0": [-128, 0, 0, 0, 69, 87, 87, 93, 93, 95, 115, 128, 133, 134, 142, 147, 156, 173, 189, 208, 213, 224, 225, 251, 251, 252, 260, 267, 271, 296, 342, 403, 417, 470, 489, 538, 542, 587, 609, 620, 645, 654, 662, 680, 684, 690, 694, 720, 725, 741, 744, 781, 820, 825, 830, 853, 863, 878, 881, 883, 920, 960, 973, 1009, 1010, 1014, 1017, 1024, 1100, 1109, 1117, 1126, 1143, 1186, 1188, 1211, 1238, 1239, 1251, 1286, 1293, 1295, 1325, 1344, 1369, 1390, 1422, 1445, 1477, 1525], "ζ = 1/2*": [73, 76, 78, 87, 87, 91, 93, 96, 102, 107, 109, 117, 135, 162, 170, 171, 178, 194, 197, 210, 218, 230, 232, 254, 258, 266, 275, 288, 304, 328, 328, 339, 470, 497, 535, 537, 546, 554, 604, 619, 621, 632, 644, 659, 695, 711, 713, 720, 737, 740, 766, 780, 795, 796, 832, 837, 875, 885, 904, 910, 928, 952, 955, 977, 1017, 1021, 1059, 1071, 1099, 1120, 1131, 1139, 1150, 1169, 1172, 1191, 1206, 1218, 1264, 1278, 1286, 1315, 1323, 1360, 1367, 1388, 1417, 1455, 1459, 1522], "ζ = 1": [-160, 41, 59, 61, 67, 80, 85, 89, 92, 102, 104, 114, 123, 131, 132, 144, 164, 172, 183, 199, 206, 215, 230, 238, 249, 254, 264, 268, 276, 288, 340, 409, 429, 487, 521, 524, 570, 585, 590, 603, 640, 645, 665, 667, 672, 703, 705, 737, 737, 748, 760, 810, 823, 824, 847, 862, 865, 866, 871, 886, 910, 942, 943, 998, 1008, 1019, 1023, 1029, 1060, 1117, 1118, 1139, 1146, 1187, 1196, 1205, 1221, 1221, 1238, 1255, 1281, 1326, 1364, 1375, 1382, 1388, 1389, 1442, 1482, 1525]}, "(0, 0, ζ)": {"ζ = 0": [-128, 0, 0, 0, 69, 78, 87, 87, 93, 95, 102, 115, 132, 134, 139, 148, 152, 173, 184, 208, 213, 224, 225, 244, 251, 252, 260, 267, 273, 296, 333, 415, 417, 470, 489, 538, 542, 548, 593, 609, 649, 662, 675, 680, 684, 690, 691, 725, 739, 744, 780, 820, 825, 830, 830, 853, 862, 874, 878, 884, 898, 960, 961, 1009, 1010, 1014, 1024, 1025, 1055, 1102, 1117, 1134, 1143, 1173, 1188, 1203, 1211, 1238, 1259, 1279, 1286, 1304, 1344, 1369, 1373, 1401, 1406, 1445, 1479, 1525], "ζ = 1/4*": [-111, 37, 42, 57, 62, 69, 85, 88, 95, 96, 103, 117, 127, 133, 137, 152, 161, 172, 187, 198, 209, 224, 238, 239, 251, 255, 261, 267, 272, 294, 332, 415, 425, 481, 483, 524, 542, 547, 595, 613, 648, 652, 656, 668, 675, 686, 703, 731, 744, 768, 783, 817, 819, 833, 837, 850, 858, 874, 880, 884, 901, 953, 961, 1006, 1010, 1019, 1024, 1031, 1055, 1088, 1124, 1133, 1155, 1175, 1184, 1198, 1217, 1235, 1265, 1279, 1289, 1305, 1342, 1344, 1381, 1406, 1412, 1442, 1479, 1525], "ζ = 1/2": [-88, 51, 59, 60, 65, 81, 85, 85, 96, 103, 105, 105, 128, 132, 134, 160, 165, 174, 185, 195, 207, 225, 232, 249, 251, 255, 265, 266, 268, 295, 330, 417, 429, 473, 507, 510, 524, 558, 602, 610, 642, 648, 648, 662, 669, 681, 697, 740, 744, 783, 791, 812, 825, 842, 844, 849, 849, 862, 877, 890, 906, 946, 962, 1007, 1010, 1023, 1025, 1035, 1056, 1080, 1115, 1144, 1167, 1177, 1177, 1194, 1225, 1228, 1272, 1279, 1288, 1303, 1323, 1344, 1390, 1406, 1417, 1437, 1479, 1525]}}, "density_of_states": {"bin_width_cm-1": 100, "percent_of_modes": [9, 12, 11, 3, 2, 6, 7, 7, 8, 5, 6, 7, 6, 5, 4, 1], "percent_imaginary": 0.5}, "mean_frequency_cm-1": null, "zero_point_energy_meV_per_atom": null, "vibrational_entropy_J_per_K_mol_atoms": null, "isochoric_heat_capacity_J_per_K_mol_atoms": null}, "ground_state": {"method": "r²SCAN", "program": "our DFT code", "energy_above_hull_meV_per_atom": 1, "magnetic_order": "none"}, "notes_on_the_results": {"notes": ["There are imaginary modes at 4 of the 6 wavevectors that were calculated. The lowest calculated mode is 160i cm⁻¹ at the zone-boundary point q = (1, 0, 0). It has 72% of its kinetic energy on H and 24% on Sr. H moves furthest. So the crystal would distort at 0 K, unless zero-point motion prevents it. Heat can make such a structure stable, which harmonic phonons can't show.", "The optical frequencies at Γ are without the shift of the longitudinal modes, which takes none above the highest.", "The sums over the modes don't count as values, since they need every mode to be real. With every imaginary mode, which is 0.5% of all, taken as a real one of the same size, the sums over the zone give a mean frequency of 680 cm⁻¹, a zero-point energy of 126.5 meV per atom, and at 298 K an entropy of 13.4 and a heat capacity of 12.5 J/(K·mol of atoms). The lowest gap in the spectrum runs from 1482 to 1517 cm⁻¹."]}, "run_times": {"this_property": ["Our DFT code, r²SCAN single point (30 atoms, 48 k-points): 19 s on 4 vCPUs (AMD EPYC).", "Our DFT code, r²SCAN single point, 233 runs: from 5 s (30 atoms, 48 k-points) to 27 s (60 atoms, 24 k-points) on 16 vCPUs, summing to 63 min.", "Our DFT code, r²SCAN DFPT permittivity and Born charges with their ground state (30 atoms, 36 k-points, further k-points of its own for the field's response): 15 s on 16 vCPUs (AMD EPYC).", "phonopy, phonon spectrum and thermal properties from given force constants (30 atoms): 58 s on 4 vCPUs (Intel Xeon).", "phonopy, phonon density of states from given force constants (30 atoms): 22 s on 4 vCPUs (Intel Xeon).", "phonopy, phonon dispersion from given force constants (30 atoms): 3 s on 4 vCPUs (Intel Xeon).", "Together these used 17 vCPU-hours."]}}